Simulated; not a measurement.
{"formula": "NaLi3Fe2Ti2(PO4)6", "space_group": "R3", "property": "relaxed structure and formation energy", "method": {"name": "r²SCAN+U (U = 2.5 eV on Fe and 1.4 eV on Ti)", "program": "dft", "known_error": "On oxides and halides with a U in our tests, it missed measured formation enthalpies by 0.03 eV per atom and volumes by 1% on average. Its competing phases and elements may have used any of our builds. Put on one zero, their energies agreed within 0.13 meV per atom in nine of ten, but about one magnetic run in fifty ended in another state."}, "notes": ["A learned potential took the relaxation's first steps, and DFT finished it. No distortion of lower symmetry was looked for, except any that an order of spins or orbitals brings, so the crystal may be unstable against one.", "The hull is built from a list of measured and predicted phases of these elements, in the same method. Most of those were relaxed by a learned potential and then loosely by DFT, which in a few left the potential's cell as it was.", "The energies of the metals with a U, and of O₂, F₂ and Cl₂, each have a shift that is fitted to measured formation enthalpies.", "A label such as Fe1 counts that element's sites, in the structure's order.", "Our list of phases has no other structure of this formula, so none was compared.", "The relaxed crystal is itself among the listed phases, one from the Materials Project.", "In our tests on oxides, the gap in r²SCAN with a U missed measured ones by 0.5 eV on average, and was about as often too wide as too narrow.", "r²SCAN+U can choose the wrong magnetic order, or give one to a crystal that really has none."], "structure": {"cell": {"a": 8.346, "c": 22.333}, "sites": [["Na", "3a", 0, 0, -0.0005], ["Li", "9b", 0.0304, 0.6406, 0.205], ["Fe", "3a", 0, 0, 0.1414], ["Fe", "3a", 0, 0, 0.8439], ["Ti", "3a", 0, 0, 0.3535], ["Ti", "3a", 0, 0, 0.6415], ["P", "9b", 0.001, 0.7097, 0.7447], ["P", "9b", 0.0009, 0.2852, 0.245], ["O", "9b", -0.0022, 0.8124, 0.6879], ["O", "9b", 0.0396, 0.2077, 0.5842], ["O", "9b", 0.0868, 0.228, 0.1941], ["O", "9b", 0.0937, 0.2274, 0.8997], ["O", "9b", 0.1405, 0.4772, 0.9699], ["O", "9b", 0.1624, 0.694, 0.0701], ["O", "9b", 0.1702, 0.7313, 0.4665], ["O", "9b", 0.1973, 0.7452, 0.7524]], "relaxed_in": "r²SCAN+U (U = 2.5 eV on Fe and 1.4 eV on Ti)", "before_relaxation": {"source": "a calculated one from the Materials Project", "space_group": "R3", "cell": {"a": 8.475, "c": 22.52}, "sites": [["Na", "3a", 0, 0, 0], ["Li", "9b", 0.0247, 0.6362, 0.2093], ["Fe", "3a", 0, 0, 0.1416], ["Fe", "3a", 0, 0, 0.843], ["Ti", "3a", 0, 0, 0.3529], ["Ti", "3a", 0, 0, 0.6422], ["P", "9b", 0.0012, 0.7092, 0.7447], ["P", "9b", 0.0021, 0.285, 0.2446], ["O", "9b", 0.0021, 0.8157, 0.6883], ["O", "9b", 0.0336, 0.2042, 0.5844], ["O", "9b", 0.0879, 0.2268, 0.1942], ["O", "9b", 0.0886, 0.2265, 0.8989], ["O", "9b", 0.1442, 0.4751, 0.9696], ["O", "9b", 0.1591, 0.6843, 0.0696], ["O", "9b", 0.1654, 0.7243, 0.467], ["O", "9b", 0.1932, 0.7359, 0.7514]]}}, "values": {"formation_energy_eV_per_atom": -2.59, "energy_above_hull_meV_per_atom": 12, "band_gap_eV": 2.66, "gap_is_direct": false, "least_direct_gap_eV": 2.79, "density_g_per_cm3": 3.04, "volume_Å3_per_atom": 11.82, "magnetic_order": "ferrimagnetic", "kind_of_order_is_decided_in_this_method": true, "net_moment_μB_per_formula_unit": 0.0, "dimensions_of_bonding": 3, "is_polar": true, "nearest_neighbours_Å": {"P–O": 1.52, "Ti–O": 1.87, "Fe–O": 1.96, "Li–O": 1.99, "Na–O": 2.49}, "neighbours": {"Na": "6 O (3 at 2.49 and 3 at 2.77 Å)", "Li": "5 O (4 at 1.99 to 2.10 and 1 at 2.73 Å) [1 more O at 2.98 Å]", "Fe1 and Fe2": "6 O at 1.96 to 2.07 Å [FeO₆ octahedron, angles 83 to 97°]", "Ti1 and Ti2": "6 O at 1.87 to 2.04 Å [TiO₆ octahedron, angles 85 to 97°]", "P1 and P2": "4 O at 1.52 to 1.56 Å", "O1, O5 and O6": "1 P at 1.52 to 1.54 Å and 1 Ti at 1.87 to 1.95 Å (P–O–Ti 142 to 158°)", "O2": "1 P at 1.56 Å, 2 Li at 2.01 and 2.73 Å and 1 Ti at 2.04 Å", "O3 and O7": "1 P at 1.54 Å, 1 Li at 1.99 to 2.00 Å and 1 Fe at 1.96 to 2.04 Å", "O4": "1 P at 1.54 Å, 1 Fe at 2.07 Å, 1 Li at 2.10 Å and 1 Na at 2.77 Å", "O8": "1 P at 1.52 Å, 1 Fe at 2.00 Å (P–O–Fe 138°) and 1 Na at 2.49 Å"}, "shortest_distances_of_other_pairs_Å": {"Li–P": 2.81, "Li–Fe": 2.9, "Na–Fe": 3.17, "Li–Ti": 3.35}, "lowest_mixture_of_other_formulas": [{"formula": "Li3Fe2(PO4)3", "space_group": "P2_1/c", "share_of_atoms": 0.526, "formation_energy_eV_per_atom": -2.391, "structure_is_from": "the Materials Project"}, {"formula": "NaTi2(PO4)3", "space_group": "R-3c", "share_of_atoms": 0.474, "formation_energy_eV_per_atom": -2.838, "structure_is_from": "the Materials Project"}], "energy_above_that_mixture_meV_per_atom": 12}, "notes_on_the_results": {"notes": ["Through its 6 O, Na shares faces with 2 Fe, and corners with 3 Li and 6 P. Through its 5 O, Li shares edges with 1 Fe, 1 Ti and 1 P, and corners with 1 Na, 2 Li (Li–O–Li 124°), 1 Fe and 3 P. Through its 6 O, Fe1 shares a face with 1 Na, and corners with 3 Li and 6 P. Through its 6 O, Fe2 shares a face with 1 Na, edges with 3 Li, and corners with 6 P. Through its 6 O, Ti1 shares corners with 6 P. Through its 6 O, Ti2 shares edges with 3 Li, and corners with 6 P. Through its 4 O, P1 shares corners with 1 Na, 1 Li, 2 Fe and 2 Ti. Through its 4 O, P2 shares an edge with 1 Li, and corners with 1 Na, 2 Li, 2 Fe and 2 Ti.", "The formation energy is relative to bcc Na, bcc Li, Fe's fitted energy, Ti's fitted energy, black P (measured enthalpies usually start from red P or else from white P, which lies higher) and O₂'s fitted energy.", "Its opposed Fe moments are equal, as in an antiferromagnet, and it counts as ferrimagnetic only because no symmetry relates their sites.", "Occupations of the d shells' natural orbitals, out of 1 for each spin, with U = 2.5 eV on Fe and 1.4 eV on Ti: Fe1, majority 1.00 × 3, 0.99 × 2 and minority 0.22 × 2, 0.09, 0.07 × 2; Fe2, majority 1.00 × 3, 0.99 × 2 and minority 0.23 × 2, 0.08 × 2, 0.07; Ti1, 0.27 × 2, 0.16 × 3 in both spins; Ti2, 0.27 × 2, 0.17 × 2, 0.15 in both spins.", "The band gap runs from the top of the valence bands at a point near k = (0, 0, 0.69) in the spin of the negative moments to the bottom of the conduction bands at the zone-boundary point k = (0, 0.5, 1) in the other. The least direct gap within one spin lies at the zone-boundary point k = (0, 0.5, 1). Here k is in the reciprocal axes of the conventional cell."]}, "run_times": {"relaxation_and_ground_state": ["The learned potential PET-OMat, first guess at the structure, which DFT may not use (38 atoms): 11 s on 4 vCPUs (AMD EPYC).", "r²SCAN+U single point, 14 runs (spin-polarised): from 7 s (38 atoms, 25 k-points) to 28 s (76 atoms, 49 k-points) on 16 vCPUs (AMD EPYC), summing to 3.6 min.", "r²SCAN+U relaxation (38 atoms, 25 k-points, spin-polarised, 6 steps): 14 s on 16 vCPUs (AMD EPYC).", "r²SCAN+U single point (38 atoms, 25 k-points, light settings): 26 s on 4 vCPUs (AMD EPYC).", "r²SCAN+U single point with band energies, 2 runs (38 atoms, 98 k-points, spin-polarised): 36 s (bands at 46 k-points) and 39 s (bands at 40 k-points) on 16 vCPUs (AMD EPYC).", "Together these used 83 vCPU-minutes."]}}